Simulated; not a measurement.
{"material": "amorphous Sb₂₈Si₂₀Te₃₀Se₂₂", "nominal_atomic_percent": {"Sb": 28.0, "Se": 22.0, "Si": 20.0, "Te": 30.0}, "how_its_cells_were_made": "A learned potential (a NEP) cooled 6 melts of about 100 atoms (starting temperature 1200 K) at 0.7 K/ps, under 0.3 GPa, and another, PET-MAD, annealed them. VASP, in r²SCAN+rVV10 without spin, then relaxed each glass's atoms and volume at 0 K. The melts were cooled under a load, which was chosen to bring six trial glasses near their measured densities. So fast a quench leaves more disorder than a real glass has, and the composition may really crystallise or unmix.", "cell": "Number 4 of 6. One cell's values scatter about the glass's.", "atoms_in_the_cell": {"Sb": 28, "Se": 22, "Si": 20, "Te": 30}, "structure": {"method": "A learned potential's quench, last relaxed in r²SCAN+rVV10 by our DFT code.", "cubic_cell_side_angstrom": 15.03, "positions_angstrom": {"Sb": [[13.46, 13.36, 6.7], [1.82, 11.33, 6.91], [1.61, 4.99, 3.17], [7.31, 10.78, 12.64], [10.75, 1.27, 5.91], [10.81, 2.28, 13.48], [3.76, 10.76, 3.22], [9.94, 13.04, 1.81], [7.14, 9.24, 2.89], [12.65, 11.96, 4.38], [0.26, 9.61, 13.63], [9.48, 0.81, 2.2], [0.57, 2.44, 2.29], [7.7, 0.36, 4.4], [13.26, 3.85, 13.77], [6.13, 0.81, 9.11], [0.45, 13.02, 0.6], [10.95, 14.33, 7.98], [12.91, 12.05, 11.3], [13.63, 8.34, 5.86], [1.03, 10.61, 4.24], [5.7, 14.33, 2.67], [3.85, 0.93, 7.26], [14.74, 1.38, 13.48], [5.57, 11.61, 8.66], [1.36, 14.13, 6.49], [6.23, 13.43, 12.96], [0.13, 8.38, 9.82]], "Se": [[0.28, 2.51, 7.66], [3.33, 0.91, 15.03], [7.79, 2.33, 7.72], [6.01, 5.01, 9.69], [5.15, 6.44, 12.73], [11.28, 11.84, 13.4], [6.03, 2.68, 12.99], [5.77, 3.54, 1.35], [9.83, 9.5, 3.1], [1.3, 14.26, 9.17], [2.74, 4.31, 14.33], [12.3, 14.74, 11.61], [8.51, 14.19, 11.93], [4.0, 8.33, 9.38], [0.8, 13.77, 3.12], [14.71, 4.65, 4.94], [2.79, 4.93, 7.41], [7.79, 8.05, 9.81], [7.87, 0.63, 0.17], [0.55, 6.48, 1.31], [4.9, 6.35, 5.01], [8.15, 5.73, 6.67]], "Si": [[3.65, 7.75, 11.6], [0.36, 2.29, 11.14], [7.34, 2.81, 14.89], [6.65, 4.28, 7.6], [5.89, 7.16, 8.87], [4.69, 4.43, 6.25], [6.38, 7.22, 6.54], [14.88, 0.96, 9.29], [1.56, 2.41, 14.94], [11.85, 2.81, 9.63], [13.54, 14.15, 3.29], [4.45, 2.86, 14.64], [2.45, 2.87, 8.32], [10.14, 7.33, 2.52], [5.14, 8.1, 14.38], [7.45, 10.29, 10.05], [12.58, 0.59, 9.52], [9.47, 12.09, 12.05], [13.24, 6.27, 4.3], [13.48, 6.01, 1.98]], "Te": [[3.85, 9.84, 13.02], [4.48, 13.22, 10.75], [2.77, 2.89, 10.83], [14.32, 11.05, 8.19], [7.27, 13.67, 7.73], [13.64, 6.65, 8.17], [4.44, 13.02, 4.86], [7.79, 6.54, 1.99], [1.41, 6.61, 11.67], [6.86, 9.56, 5.9], [9.92, 13.16, 4.66], [13.41, 1.09, 4.89], [13.01, 3.44, 1.71], [9.82, 3.23, 11.03], [9.84, 11.1, 9.72], [7.18, 12.22, 1.52], [13.72, 4.23, 10.72], [12.78, 14.72, 1.01], [11.84, 7.31, 0.61], [1.34, 8.0, 5.36], [4.42, 2.33, 4.89], [10.78, 5.65, 4.31], [0.54, 12.1, 12.29], [11.47, 3.69, 7.33], [9.35, 4.28, 14.9], [3.23, 11.99, 0.79], [4.29, 7.61, 1.57], [7.67, 8.71, 14.64], [13.96, 10.63, 0.89], [13.15, 8.89, 11.78]]}}, "density": {"method": "The volume that VASP's r²SCAN+rVV10 gave after the learned potential's quench.", "known_error": "It was about 4% under the measured density in 32 chalcogenide glasses and films.", "g_per_cm3": 4.66}, "thermal_conductivity": {"method": "Calculated by the harmonic theory of Allen and Feldman, in r²SCAN+rVV10 without spin, by our plane-wave PAW DFT code. That relaxed the cell's atoms again at its volume, to 0.003 eV/Å, and found its force constants by perturbation theory, at 300 eV and Γ. They were interpolated to 4×4×4 wavevectors. The long-ranged forces of the Born charges are left out in this cell, where the filled and empty levels at that k-point, which may be a defect's, lie within 0.5 eV, and the levels there are smeared by 0.05 eV. A mode's diffusivity sums its couplings to the others by the heat flux, and we gave that sum's delta function a Gaussian's standard deviation of 0.36 meV, which is four spacings of the lower half of the modes. The modes have Bose–Einstein statistics, and the structure is frozen at every temperature. Anharmonicity, the long free paths of sound waves, any electrons' heat and a film's interfaces are left out.", "known_error": "It usually reads low, and it failed its check on changes. For about 35 chalcogenide glasses and films at room temperature, it gave a median of about 0.75 of the measured value, and 0.6 to 1.15 for eight in ten. Most bulk selenides read about 0.7, as did Ge₂Sb₂Te₅, the best-measured film, while one laboratory's films and two Te-rich glasses mostly read high. It followed the changes among bulk Ge–Ga–Se glasses, but among like tellurides it did worse than assuming none. Other temperatures are unchecked, and many such glasses soften or crystallise below 600 K.", "cautions": ["Some of these results are doubtful; see the notes after them."], "at_300_k_w_per_m_k": 0.123, "along_x_y_and_z_at_300_k_w_per_m_k": [0.133, 0.113, 0.122], "by_temperature_w_per_m_k": {"100 K": 0.115, "150 K": 0.119, "200 K": 0.121, "250 K": 0.122, "300 K": 0.123, "400 K": 0.123, "500 K": 0.123, "600 K": 0.124}, "notes_on_the_results": {"cautions": ["In this cell, some interpolated modes away from Γ are imaginary, and are left out."]}}, "run_times": ["r²SCAN+rVV10 relaxation, perturbation theory and Allen–Feldman sums in our DFT code (100 atoms): 2,535 s on 16 vCPUs (AMD EPYC)."]}